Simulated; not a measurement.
{"formula": "TlPdCl3", "space_group": "Pm-3m", "property": "magnetic ground state among collinear orders", "method": {"name": "r²SCAN", "program": "dft", "known_error": "On insulators without a U in our tests, it told rightly whether a magnet has a net moment or is an antiferromagnet in 124 of 135, missed measured ordered moments by 0.4 μB on average, and gave an order to 9 of 22 that really have none. Its competing phases and elements may have used any of our builds. Put on one zero, their energies agreed within 0.13 meV per atom in nine of ten, but about one magnetic run in fifty ended in another state."}, "notes": ["The moments are spins alone, and a site's is that within a sphere whose radius is about 0.4 of its atom's shortest bond.", "The values with spin–orbit coupling rest on a further run, with no atom moved and the spins started along c. All the others leave it out."], "caution": "Some of these results are doubtful; see the notes after them.", "values": {"magnetic_order": "antiferromagnetic", "kind_of_order_is_decided_in_this_method": true, "net_moment_μB_per_formula_unit": 0.0, "site_moments_μB": {"Pd": [0.72, -0.72]}, "with_spin_orbit": {"sizes_of_spin_moments_μB": {"Pd": 0.74}}, "without_it_on_the_same_k_points": {"sizes_of_spin_moments_μB": {"Pd": 0.75}}, "list_of_orders": [{"order": "the ground state's order (spins opposed in all of the Pd–Pd pairs at 4.92 Å)", "energy_meV_per_magnetic_atom": -29}, {"order": "no moments", "energy_meV_per_magnetic_atom": 0}]}, "structure": {"cell": {"a": 4.941}, "sites": [["Tl", "1a", 0, 0, 0], ["Pd", "1b", 0.5, 0.5, 0.5], ["Cl", "3c", 0, 0.5, 0.5]], "relaxed_in": "r²SCAN", "starting_structure": "a calculated one from the Alexandria database"}, "ground_state": {"method": "r²SCAN", "program": "dft", "energy_above_hull_meV_per_atom": 6}, "notes_on_the_results": {"notes": ["By their coarse meshes of k-points, the list's energies can be several meV off.", "An estimate puts this formula's other structure higher. It rests on a stored DFT result in the DFT code's r²SCAN+rVV10, shifted by a fit to the scale of the DFT code's r²SCAN. Only the shift depends on a structure that a learned potential relaxed.", "Spins are opposed in all of the Pd–Pd pairs at 4.94 Å and in none at 6.99 Å. The spins form alternating (111) layers, 2.9 Å apart. The pairs that Cl bridges at over 140° are Pd–Cl–Pd at 4.94 Å (180°), all opposed.", "This is the lowest state found from seven collinear starts. The list's distances and energies, per Pd, are from rougher runs with fewer k-points, on the structure relaxed from parallel spins. With the two compared states relaxed and with the full k-points, this state lies 42 meV per Pd below the state without moments. In the list, the state at 0 is a metal.", "Without a U, the gap in r²SCAN of a compound with moments on an open d shell can be several times too narrow."]}}